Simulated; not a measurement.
{"formula": "La4InGa", "space_group": "C2/m", "property": "magnetic ground state among collinear orders", "method": {"name": "r²SCAN", "program": "dft", "known_error": "On metals with no moment on V to Ni or in an f shell in our tests, it told rightly whether a magnet has a net moment or is an antiferromagnet in 4 of 7, gave moments to 7 of 18 that have no magnetic order, and made weak magnets' moments several times too large. Its competing phases and elements may have used any of our builds. Put on one zero, their energies agreed within 0.13 meV per atom in nine of ten, but about one magnetic run in fifty ended in another state."}, "notes": ["The moments are spins alone, and a site's is that within a sphere whose radius is about 0.4 of its atom's shortest bond.", "A label such as La1 counts that element's sites, in the structure's order.", "r²SCAN can give a metal moments that are too large, or that the real one lacks, and can choose the wrong order."], "caution": "Some of these results are doubtful; see the notes after them.", "structure": {"cell": {"a": 11.733, "b": 3.825, "c": 8.922, "beta": 112.34}, "sites": [["La", "4i", 0.3486, 0, 0.186], ["La", "4i", 0.3548, 0, 0.6655], ["In", "2a", 0, 0, 0], ["Ga", "2c", 0, 0, 0.5]], "relaxed_in": "r²SCAN", "starting_structure": "a calculated one from the Alexandria database"}, "values": {"magnetic_order": "antiferromagnetic", "kind_of_order_is_decided_in_this_method": false, "net_moment_μB_per_formula_unit": 0.0, "list_of_orders": [{"order": "the ground state's order (spins opposed in all of the La1–La2 pairs at 3.20 Å, half of the La2–La2 pairs at 3.63 Å, half of the La1–La2 pairs at 3.71 Å and half of the La1–La1 pairs at 3.79 Å)", "energy_meV_per_magnetic_atom": -3.4}, {"order": "parallel spins (0.3 μB on La)", "energy_meV_per_magnetic_atom": 0}, {"order": "weak moments", "energy_meV_per_magnetic_atom": 3.6}]}, "ground_state": {"method": "r²SCAN", "program": "dft", "energy_above_hull_meV_per_atom": 49}, "notes_on_the_results": {"notes": ["By their coarse meshes of k-points, the list's energies can be several meV off.", "The magnetic order is undecided, since the lowest states are too close to rank with confidence. One of them has a net moment of 2.7 μB per formula unit, and the values are for another. Spins are opposed in all of the La1–La2 pairs at 3.22 Å and in half of the La2–La2 pairs at 3.59 Å. The spins form (110) layers 1.1 to 2.5 Å apart, two up and two down.", "This is the lowest state found from 25 collinear starts. The list's distances and energies, per La, are from rougher runs with fewer k-points, on the structure relaxed from parallel spins. With the two compared states relaxed and with the full k-points, this state lies 3.1 meV per La below parallel spins. The list leaves out further states, from +6.3 up."]}}